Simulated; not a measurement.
{"material": "amorphous Zr₆₇Co₃₃", "nominal_atomic_percent": {"Co": 33.0, "Zr": 67.0}, "how_its_cells_were_made": "The learned potential PET-OMat-S 1.0 cooled 6 melts of about 100 atoms (starting temperature 1800 to 2000 K) at 14 to 16 K/ps, with its pressure corrected to DFT's, to 45% of their starting temperature, and then to 300 K in a few ps. VASP, in r²SCAN at one k-point, with collinear spin from a ferromagnetic start, then relaxed each glass's atoms and volume at 0 K. So fast a quench leaves more disorder than a real glass has, and the composition may really crystallise or unmix.", "cell": "Number 2 of 5. One cell's values scatter about the glass's.", "atoms_in_the_cell": {"Co": 32, "Zr": 65}, "structure": {"method": "A learned potential's quench, relaxed in r²SCAN by VASP.", "cubic_cell_side_angstrom": 12.188, "positions_angstrom": {"Co": [[4.1, 6.41, 4.59], [7.22, 3.6, 2.12], [7.64, 3.55, 6.26], [6.4, 12.16, 8.23], [3.71, 1.69, 10.49], [2.16, 8.82, 4.54], [1.61, 1.53, 9.46], [10.99, 10.44, 11.79], [10.07, 0.38, 8.02], [1.15, 1.3, 5.17], [6.82, 9.83, 11.01], [11.25, 7.9, 7.03], [3.2, 10.65, 0.87], [4.69, 2.84, 2.32], [1.83, 4.63, 7.54], [6.27, 0.62, 3.9], [0.4, 8.42, 2.94], [5.01, 1.72, 6.32], [10.96, 2.71, 3.75], [0.73, 11.89, 0.58], [5.23, 4.98, 9.45], [0.56, 4.49, 2.34], [1.89, 7.98, 10.36], [6.21, 1.31, 1.42], [8.5, 9.05, 2.19], [7.16, 8.88, 6.15], [6.1, 7.05, 7.84], [11.4, 7.64, 11.05], [7.62, 3.98, 10.57], [4.05, 10.64, 3.83], [10.36, 3.04, 11.12], [7.88, 6.58, 2.89]], "Zr": [[7.64, 1.03, 6.31], [2.84, 4.03, 1.08], [6.34, 8.62, 3.78], [1.72, 11.45, 10.61], [3.71, 1.09, 4.02], [1.02, 2.04, 2.67], [7.59, 4.95, 8.19], [7.93, 5.34, 0.59], [3.66, 8.63, 2.32], [2.39, 11.27, 5.78], [11.1, 0.18, 4.62], [10.92, 0.5, 10.53], [1.65, 6.71, 6.07], [6.83, 6.28, 5.54], [0.99, 8.98, 0.35], [4.46, 4.76, 6.94], [10.87, 0.73, 1.35], [1.51, 11.03, 2.86], [10.86, 10.05, 2.33], [0.27, 0.13, 7.66], [1.94, 6.48, 2.64], [8.89, 7.86, 8.14], [9.34, 8.0, 4.7], [3.63, 6.94, 8.84], [3.77, 6.53, 11.96], [10.13, 2.43, 6.33], [11.59, 6.18, 4.01], [8.2, 2.02, 12.17], [10.36, 7.2, 1.46], [6.07, 3.24, 4.4], [3.01, 4.13, 4.31], [8.43, 11.16, 0.57], [8.81, 2.27, 9.09], [10.53, 3.83, 1.41], [9.27, 10.5, 6.71], [0.71, 2.42, 11.76], [3.93, 11.99, 8.52], [10.43, 5.48, 6.86], [6.56, 6.89, 10.36], [9.02, 4.57, 4.12], [5.62, 11.07, 1.82], [5.31, 5.71, 2.48], [0.53, 5.65, 11.94], [3.36, 0.97, 0.72], [11.95, 3.31, 8.87], [5.72, 0.08, 11.05], [4.28, 8.35, 6.05], [0.35, 6.55, 8.9], [11.39, 9.61, 9.21], [8.41, 11.23, 9.5], [2.59, 2.21, 7.11], [12.06, 9.51, 5.5], [9.89, 5.55, 10.34], [2.09, 9.36, 8.13], [0.37, 3.77, 5.55], [2.85, 4.1, 9.93], [5.59, 11.17, 5.74], [9.1, 8.62, 11.2], [5.69, 2.42, 8.84], [8.58, 1.68, 3.14], [8.25, 10.95, 3.85], [5.98, 9.51, 8.46], [6.51, 8.25, 0.79], [4.05, 9.41, 11.04], [5.4, 3.57, 11.82]]}}, "density": {"method": "The volume that VASP's r²SCAN gave after the learned potential's quench.", "known_error": "Against 31 measured amorphous metals it was 3% high on average, and its root-mean-square error in a change was 9%.", "g_per_cm3": 7.17}}